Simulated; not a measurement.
{"formula": "Li5Au5Ge2", "space_group": "R-3m", "property": "electric field gradients and quadrupole couplings", "method": {"name": "r²SCAN", "program": "dft", "known_error": "These runs use's own PAW data, which differ from the ground state's."}, "notes": ["The gradients are for atoms at rest. Vzz is the tensor's principal value of largest size. A coupling is the size of eQVzz/h, for the isotope's tabulated quadrupole moment Q (Stone, IAEA, INDC(NDS)-0833, 2021). A site's number counts its element's sites in the structure's order.", "Spin–orbit coupling is left out, which can move the gradients at and beside Au. In our tests it moved some heavy elements' by next to nothing, and Bi's in Bi₂Se₃ by over half."], "caution": "Some of these results are doubtful; see the notes after them.", "structure": {"cell": {"a": 4.425, "c": 35.105}, "sites": [["Li", "3a", 0, 0, 0], ["Li", "6c", 0, 0, 0.1965], ["Li", "6c", 0, 0, 0.2767], ["Au", "3b", 0, 0, 0.5], ["Au", "6c", 0, 0, 0.0975], ["Au", "6c", 0, 0, 0.353], ["Ge", "6c", 0, 0, 0.4279]], "relaxed_in": "r²SCAN", "starting_structure": "a calculated one from the Alexandria database"}, "values": {"sites": {"Li1": {"Vzz_1e21_V_per_m2": 0.13, "asymmetry": 0.0, "isotope": "7Li", "quadrupole_coupling_size_MHz": 0.125, "highest_NQR_line_MHz": 0.062}, "Li2": {"Vzz_1e21_V_per_m2": 0.09, "asymmetry": 0.0, "isotope": "7Li", "quadrupole_coupling_size_MHz": 0.083, "highest_NQR_line_MHz": 0.042}, "Li3": {"Vzz_1e21_V_per_m2": -0.02}, "Au1": {"Vzz_1e21_V_per_m2": -36.8, "asymmetry": 0.0, "Vzz_axis": "along c (towards a neighbouring Ge)", "isotope": "197Au", "quadrupole_coupling_size_MHz": 486, "highest_NQR_line_MHz": 243}, "Au2": {"Vzz_1e21_V_per_m2": 29.4, "asymmetry": 0.0, "Vzz_axis": "along c", "isotope": "197Au", "quadrupole_coupling_size_MHz": 388, "highest_NQR_line_MHz": 194}, "Au3": {"Vzz_1e21_V_per_m2": -11.1, "asymmetry": 0.0, "Vzz_axis": "along c (along its bonds to Ge and Li)", "isotope": "197Au", "quadrupole_coupling_size_MHz": 146, "highest_NQR_line_MHz": 73.2}, "Ge": {"Vzz_1e21_V_per_m2": null}}}, "ground_state": {"method": "r²SCAN", "program": "dft", "energy_above_hull_meV_per_atom": 4, "magnetic_order": "none"}, "notes_on_the_results": {"notes": ["In 10²¹ V/m², Vzz comes out as −0.44 (asymmetry 0.00) at Ge. That isn't given as a value, since it changes much with the k-points.", "By Löwdin's projections in the DFT code, Au1's d orbitals hold 9.76 electrons, and dxy + dx²−y² − (dxz + dyz)/2 − dz² is +0.15, with z along the axis of Vzz; Au2's d orbitals hold 9.69 electrons, and dxy + dx²−y² − (dxz + dyz)/2 − dz² is −0.10, with z along the axis of Vzz; Au3's d orbitals hold 9.81 electrons, and dxy + dx²−y² − (dxz + dyz)/2 − dz² is +0.05, with z along the axis of Vzz. These counts move charge from anions to cations, so they compare only between sites with like neighbours, and to about 0.03 electron. A positive imbalance makes Vzz more positive, but uneven p orbitals, which aren't counted, often outweigh it.", "The gradient at Au1, Au2 and Au3 is less sure than the known error says. Those of linear gold(I) were 11 to 38% too small, and those of square-planar gold(III) up to 1.9 mm/s off, most of all where the measured one is near zero.", "At Li1, Li2 and Li3, a coarser mesh of k-points may change the gradient by up to a quarter, or by 0.04 × 10²¹ V/m² where it is small.", "At Li3 the asymmetry comes out as 0.00, and 7Li's coupling and highest NQR line as 0.023 and 0.011 MHz. Only Vzz is given as a value, and it shows only that the gradient is near zero, since in a metal so small a one may be mostly the k-mesh's noise."]}, "run_times": {"this_property": ["r²SCAN single point with electric field gradients (12 atoms, 1,024 k-points): 91 s on 4 vCPUs (Intel Xeon).", "r²SCAN single point with electric field gradients on a coarser k-mesh as a check (12 atoms, 578 k-points): 44 s on 4 vCPUs (Intel Xeon).", "r²SCAN single point (12 atoms, 578 k-points): 49 s on 4 vCPUs (Intel Xeon).", "Together these used 12 vCPU-minutes."]}}